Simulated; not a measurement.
{"formula": "Y4Al2O", "space_group": "I4/mmm", "property": "Bader charges", "method": {"name": "r²SCAN, with Bader's analysis of the density", "program": "our DFT code", "known_error": "In our tests on over 100 crystals, our DFT code's and VASP's mean charges of an element differed by 0.01 e in the median, and by about 0.3 e at most, in perchlorates, where our DFT code's match a calculation with all the electrons."}, "notes": ["Sites are numbered by element in the order of the structure's list, and are given only where an element's atoms differ by 0.05 e or more.", "A Bader charge is not an oxidation state: in a salt it's usually smaller, and in an alloy it also counts how the atoms share the space.", "Our own script averages the atoms' charges, and gives any maximum of the density on a bond between two like atoms of a non-metal or metalloid to those atoms.", "Electrons between the atoms, as in an electride, count as an atom's unless the density has a maximum there."], "values": {"mean_charges_e": {"Y": 1.49, "Al": -2.21, "O": -1.54}, "charges_of_unlike_sites_e": {"Y1": 1.45, "Y2": 1.53}, "mean_basin_volumes_Å3": {"Y": 18.3, "Al": 41.2, "O": 13.1}}, "structure": {"cell": {"a": 4.583, "c": 16.069}, "sites": [["Y", "4c", 0, 0.5, 0], ["Y", "4e", 0, 0, 0.1697], ["Al", "4e", 0, 0, 0.3641], ["O", "2a", 0, 0, 0]], "relaxed_in": "r²SCAN", "starting_structure": "a calculated one from the Alexandria database"}, "ground_state": {"method": "r²SCAN", "program": "our DFT code", "energy_above_hull_meV_per_atom": 81, "magnetic_order": "none"}, "run_times": {"this_property": ["Our DFT code, r²SCAN single point with Bader charges (7 atoms, 512 k-points): 14 s on 4 vCPUs (AMD EPYC)."]}}